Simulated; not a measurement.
{"formula": "Cu3PS4", "space_group": "Pmn2_1", "property": "point defect", "of": {"defect": "interstitial Li"}, "method": {"name": "DD-RSH-CAM supercell at one k-point, with the atoms held where r²SCAN left them after a search in PBEsol, and corrected for its size", "program": "VASP 6.6.1, with our DFT code for the band gap and the permittivities, and pydefect 0.10.1 for the correction", "known_error": "This sort of defect wasn't checked systematically, but donors' levels deeper than 0.1 eV were 0.4 eV from measured ones on average, and anion vacancies' 0.2 eV."}, "notes": ["Charges from +1 to −1 were calculated, in a supercell of 64 atoms whose images lie 11.3 Å apart. There, at one mean-value k-point, away from Γ, VASP relaxed six defect structures with PBEsol, and then, with r²SCAN, the best at each charge that the defect held. A relaxation stops, often at its first step in the second functional, once it is predicted to gain under 4 meV more in the first or 8 meV in the second, and that gain is counted. One that runs out of steps may have up to 50 meV left. The size correction (after Kumagai and Oba) uses a static permittivity of 9.6 to 10.2 by axis.", "The study in r²SCAN has these doubts. A charge more negative than 0 would be unusual for this defect, and isn't counted. Its last electrons may be trapped on the host's atoms beside it. Whether a charge more negative than +1 is stable isn't known, since that turns on an energy that this method can't give. The hybrid ran only on its structures, so a level beside a charge of −1 isn't settled here either.", "Only its likeliest places were calculated, so a lower one may have been missed. Only the nearest neighbours are listed, so longer bonds may be left out.", "The remaining notes are on the crystal's structure and ground state.", "r²SCAN puts Cu's and Ag's filled d levels too high, so such a compound's gap is typically 0.6 to 1.1 eV too narrow, and can close."], "caution": "Some of these results are doubtful; see the notes after them.", "structure": {"cell": {"a": 7.22, "b": 6.291, "c": 6.038}, "sites": [["Cu", "2a", 0, 0.1514, 0], ["Cu", "4b", 0.2471, 0.3248, 0.4924], ["P", "2a", 0, 0.8256, 0.5027], ["S", "2a", 0, 0.1355, 0.6231], ["S", "2a", 0, 0.8213, 0.158], ["S", "4b", 0.2372, 0.668, 0.6183]], "relaxed_in": "r²SCAN", "starting_structure": "a measured one from the Crystallography Open Database"}, "values": {"host_band_gap_eV": 2.59, "stable_charges": [1], "further_charges_may_be_stable": true, "transition_levels": []}, "ground_state": {"method": "r²SCAN", "program": "our DFT code", "energy_above_hull_meV_per_atom": 0, "magnetic_order": "none"}, "notes_on_the_results": {"notes": ["VASP then ran DD-RSH-CAM on three of the defect's structures and on the perfect cell, with the atoms held. Those are the states that were stable in r²SCAN or might become so, and the hybrid hasn't tested any other charge. The valence-band top is the perfect cell's highest level, moved by r²SCAN's step from its k-point to the true top, and the gap of 2.6 eV is DD-RSH-CAM's by our DFT code. DD-RSH-CAM's share of exact exchange falls from 100% at short range to 12% at long range, which is the inverse of the crystal's electronic permittivity, and is half way between at 0.4 Å. In our tests DD-RSH-CAM gives Cu₂O its measured gap, but makes those of CuCl, CuBr and CuI 0.5 to 0.8 eV too wide.", "As the Fermi level rises through the gap, the defect's charge seems to go from +1 to −1. (+1/−1) isn't settled, and came out 2.16 eV above the valence-band top and 0.43 eV below the conduction-band bottom. It takes more than one electron at once (negative U), and there the charge 0 lies 0.15 eV higher.", "Counting from the valence-band top, the study from r²SCAN's energies, in HSE06's gap of 2.2 eV, has (+1/−1) at 1.71 eV. That puts (+1/−1) 0.53 eV below HSE06's conduction-band bottom. Not all of that study's levels are settled.", "At a charge of +1, it has 6 S at 2.45 to 2.87 Å and 5 Cu at 2.47 to 2.90 Å. At a charge of −1, it has 3 S at 2.30 to 2.41 Å, 4 Cu at 2.52 to 2.75 Å and 2 P at 2.72 to 2.77 Å, and one S atom has moved 0.8 Å off its site.", "At a charge of −1, DD-RSH-CAM leaves a force of 0.9 eV/Å, net of any in the perfect cell, on an atom, so that state might gain up to some tenths of an eV by relaxing."]}, "run_times": {"this_property": ["Our DFT code, r²SCAN DFPT permittivity and Born charges with their ground state (16 atoms, 96 k-points, further k-points of its own for the field's response): 66 s on 16 vCPUs (AMD EPYC).", "Our DFT code, RPA@r²SCAN dielectric matrix at one q-point with its ground state (16 atoms, 2 k-points, 1,144 empty bands, 150 eV screening cutoff): 22 s on 16 vCPUs (AMD EPYC).", "Our DFT code, DD-RSH-CAM single point (16 atoms, 54 k-points): 76 s on 16 vCPUs (AMD EPYC).", "Our DFT code, DD-RSH-CAM's screened stand-in single point with band energies (16 atoms, 54 k-points, bands at 3 k-points): 1.9 min on 16 vCPUs (AMD EPYC).", "Our DFT code, r²SCAN single point (16 atoms, 36 k-points): 8 s on 4 vCPUs (AMD EPYC).", "Our DFT code, HSE06 single point with band energies (16 atoms, 54 k-points, bands at 3 k-points): 85 s on 16 vCPUs (AMD EPYC).", "Our DFT code, r²SCAN single point with band energies (16 atoms, 64 k-points, bands at 4 k-points): 13 s on 4 vCPUs (AMD EPYC).", "Our DFT code, r²SCAN DFPT Γ-point phonons, permittivity and Born charges with their ground state (16 atoms, 96 k-points, further k-points of its own for the field's response): 80 s on 16 vCPUs (AMD EPYC).", "pydefect, finite-size charge corrections, 12 runs: 2 to 4 s each on 4 vCPUs, summing to 31 s.", "Its runs, timed or not, include those on the perfect crystal, and the semilocal search for the defect's structures."]}}